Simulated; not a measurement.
{"formula": "RbMgPuCl6", "space_group": "P-31c", "property": "Bader charges", "method": {"name": "r²SCAN+U (U = 1 eV on Pu), with Bader's analysis of the density", "program": "our DFT code", "known_error": "In our tests on over 100 crystals, our DFT code's and VASP's mean charges of an element differed by 0.01 e in the median, and by about 0.3 e at most, in perchlorates, where our DFT code's match a calculation with all the electrons."}, "notes": ["A Bader charge is not an oxidation state: in a salt it's usually smaller, and in an alloy it also counts how the atoms share the space.", "Our own script averages the atoms' charges, and gives any maximum of the density on a bond between two like atoms of a non-metal or metalloid to those atoms.", "The values leave out spin–orbit coupling.", "The remaining notes are on the crystal's structure and ground state.", "With spin–orbit coupling a gap in r²SCAN+U is usually too narrow, so it needn't be nearer the real one than the gap without.", "r²SCAN+U can choose the wrong magnetic order, or give one to a crystal that really has none."], "caution": "The crystal's structure or ground state is in some doubt; see the notes after the results.", "values": {"mean_charges_e": {"Rb": 0.9, "Mg": 1.75, "Pu": 2.07, "Cl": -0.79}, "mean_basin_volumes_Å3": {"Rb": 29.5, "Mg": 5.6, "Pu": 20.7, "Cl": 35.1}}, "structure": {"cell": {"a": 6.885, "c": 14.269}, "sites": [["Rb", "2b", 0, 0, 0], ["Mg", "2c", "1/3", "2/3", 0.25], ["Pu", "2d", "2/3", "1/3", 0.25], ["Cl", "12i", 0.0239, 0.3816, 0.1473]], "relaxed_in": "r²SCAN+U (U = 1 eV on Pu)", "starting_structure": "a calculated one from the Alexandria database"}, "ground_state": {"method": "r²SCAN+U", "program": "our DFT code", "energy_above_hull_meV_per_atom": 25, "magnetic_order": "ferromagnetic", "kind_of_order_is_decided_in_this_method": false}, "notes_on_the_results": {"notes": ["The basins leave out 9% of the cell, where the density is under 0.001 electrons per bohr³.", "The remaining notes are on the crystal's structure and ground state.", "The ground state's moments on plutonium are the spins alone, without the orbital moments that spin–orbit coupling brings. The real moments on plutonium, and their order, may be quite different, or they may vanish.", "The magnetic order is undecided, since the lowest states are too close to rank with confidence.", "An order of the f orbitals shifts atoms by up to 0.02 Å, which is averaged out in the structure that is given."]}, "run_times": {"this_property": ["Our DFT code, r²SCAN+U single point with Bader charges (18 atoms, 75 k-points, spin-polarised): 87 s on 16 vCPUs (Intel Xeon)."]}}